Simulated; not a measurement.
{"formula": "Sr2FeZrO6", "space_group": "P4/mmm", "property": "Bader charges", "method": {"name": "r²SCAN+U (U = 2.5 eV on Fe), with Bader's analysis of the density", "program": "our DFT code", "known_error": "In our tests on over 100 crystals, our DFT code's and VASP's mean charges of an element differed by 0.01 e in the median, and by about 0.3 e at most, in perchlorates, where our DFT code's match a calculation with all the electrons."}, "notes": ["Sites are numbered by element in the order of the structure's list, and are given only where an element's atoms differ by 0.05 e or more.", "A Bader charge is not an oxidation state: in a salt it's usually smaller, and in an alloy it also counts how the atoms share the space.", "Our own script averages the atoms' charges, and gives any maximum of the density on a bond between two like atoms of a non-metal or metalloid to those atoms.", "Electrons between the atoms, as in an electride, count as an atom's unless the density has a maximum there.", "The remaining notes are on the crystal's structure and ground state.", "r²SCAN+U can choose the wrong magnetic order, or give one to a crystal that really has none."], "caution": "The crystal's structure or ground state is in some doubt; see the notes after the results.", "structure": {"cell": {"a": 4.054, "c": 7.864}, "sites": [["Sr", "2g", 0, 0, 0.2309], ["Fe", "1c", 0.5, 0.5, 0], ["Zr", "1d", 0.5, 0.5, 0.5], ["O", "2e", 0, 0.5, 0.5], ["O", "2f", 0, 0.5, 0], ["O", "2h", 0.5, 0.5, 0.2343]], "relaxed_in": "r²SCAN+U (U = 2.5 eV on Fe)", "starting_structure": "a calculated one from the Alexandria database"}, "values": {"mean_charges_e": {"Sr": 1.64, "Fe": 1.96, "Zr": 2.65, "O": -1.31}, "charges_of_unlike_sites_e": {"O1": -1.41, "O2": -1.25, "O3": -1.28}, "mean_basin_volumes_Å3": {"Sr": 16.4, "Fe": 7.0, "Zr": 9.4, "O": 13.3}}, "ground_state": {"method": "r²SCAN+U", "program": "our DFT code", "energy_above_hull_meV_per_atom": 52, "magnetic_order": "ferromagnetic"}, "notes_on_the_results": {"notes": ["The remaining notes are on the crystal's structure and ground state.", "The Fe ions lie on a symmetry axis and, by a rough count from the net moment, may have their d level partly filled, and no run started from a Jahn–Teller distortion that alternates from ion to ion. So r²SCAN+U could have missed a gap that needs such a distortion, or an order of the orbitals or charges.", "The crystal comes out as a metal with its U, which suits insulators: a U favours moments, and an order of charges or orbitals that would open a gap can be missed."]}, "run_times": {"this_property": ["Our DFT code, r²SCAN+U single point with Bader charges (10 atoms, 1,024 k-points, spin-polarised): 26 s on 16 vCPUs (Intel Xeon)."]}}